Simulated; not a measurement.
{"formula": "Sc2CuAg", "space_group": "P4/mmm", "property": "optical response and colour of a metal", "method": {"name": "r²SCAN", "program": "dft", "known_error": "In our tests on 21 metals, its reflectance near 633 nm missed the measured one by 4 percentage points in the median, but by 19 to 28 in copper, TiN and AuAl₂, and in an earlier test by 38 in VN."}, "notes": ["The spectrum is that of independent particles, without local fields or spin–orbit coupling. The free electrons' damping isn't calculated, but taken as 0.1 eV. The transitions between bands are smeared by 0.1 eV, and their lifetimes, which would smooth peaks and dips, are left out.", "A reflectance is a flat surface's at normal incidence, and the colour is that of its mirror reflection in daylight. They and ε are means over polarisations. The film is free-standing and has that mean ε, and the sunlight is AM1.5G. The sphere is far smaller than the wavelength, and a value for a range is a mean over photon energy. The dip is the lowest clear local minimum from 390 to 750 nm, and its place is only rough.", "r²SCAN puts the filled d bands of Cu and Ag too high, so any transitions from them begin too low, in a true metal by some tenths of an eV.", "The lowest plasmon is taken as the first energy at which ε₁ rises through zero with an ε₂ under 2, or under 5 if that zero is sharp. The strongest peak of energy loss can lie far higher. Over 8 eV ε₁ often grazes zero, so the plasmon can be many eV wide, and another zero could have counted. Its energy hasn't been tested against measurement."], "caution": "The crystal's structure or ground state is in some doubt; see the notes after the results.", "structure": {"cell": {"a": 3.302, "c": 6.756}, "sites": [["Sc", "2g", 0, 0, 0.2326], ["Cu", "1c", 0.5, 0.5, 0], ["Ag", "1d", 0.5, 0.5, 0.5]], "relaxed_in": "r²SCAN", "starting_structure": "a calculated one from the Alexandria database"}, "values": {"unscreened_plasma_energy_of_free_electrons_eV": 4.94, "polarisation_of_plasmon_and_onset": "none, as they are those of the mean ε", "lowest_plasmon_eV": 11.96, "interband_onset_eV": null, "reflectance_percent": {"450 nm": 34, "550 nm": 37, "633 nm": 50, "650 nm": 51}, "permittivity_at_633_nm": {"ε1": -3.4, "ε2": 7.3}, "dip_in_reflectance": {"wavelength_nm": 490, "reflectance_percent": 30}, "interband_ε2": {"0.5 eV": 93, "0.75 eV": 32, "1 eV": 12, "1.25 eV": 8.9, "1.5 eV": 7.5, "2 eV": 6.9, "3 eV": 8.1, "5 eV": 7.2}, "plasmonic_quality_−ε1/ε2_at_633_nm": 0.46, "colour_CIELAB": {"L*": 68, "a*": 11, "b*": 7, "C*": 13}, "sunlight_absorbed_by_an_opaque_piece_percent": 40, "daylight_through_a_10_nm_film_percent": 53, "width_of_hyperbolic_range_eV": 0.0, "absorption_of_a_small_sphere_in_water_um2_per_um3": {"400 to 700 nm": 27, "700 to 1350 nm": 9.0}, "mean_interband_ε2_from_800_to_2500_nm": 24}, "ground_state": {"method": "r²SCAN", "program": "dft", "energy_above_hull_meV_per_atom": 1, "magnetic_order": "none"}, "notes_on_the_results": {"notes": ["The free electrons' plasma energy is 4.94 eV (4.9 across c and 5.0 along c). The mean ε₁ first rises through zero at 2.33 eV, but with an ε₂ of 6.1 that is too damped to count as a plasmon. The lowest zero that is sharp, or has little loss, is the plasmon at 11.96 eV.", "Up to 8 eV, the mean ε₂ of the transitions between bands has local peaks of 8.3 at 3.5 eV and 9.8 at 6.6 eV. It is already over 1 at 0.3 eV, the lowest energy that is looked at, so no onset is given. A clear window, in which it stays under 1 just above the plasmon, is looked for only where the plasmon lies under 5 eV.", "Between 0.5 and 5 eV, a small sphere of it in water absorbs with its most prominent peak at 4.18 eV, where its cross-section for each volume is 54 μm² per μm³ and ε is −0.29 + 5.6i for the polarisation that absorbs most. The sphere's plasmon needs ε₁ near −3.5 and a small ε₂.", "From 5.57 eV to 6.06 eV, ε₁ is negative for one polarisation and positive for another, and that is the widest of several such stretches. But to count as hyperbolic it has to be larger in size than ε₂ in both, and no such range is 0.05 eV wide. Within that stretch it comes nearest at 5.66 eV, where ε is −0.78 + 8.3i across c and 0.76 + 8.0i along c.", "The remaining notes are on the crystal's structure and ground state.", "Learned potentials relaxed some other structures of this formula and put them higher, and DFT didn't calculate them, so one may still be lower."]}, "run_times": {"this_property": ["r²SCAN single point with independent-particle optics (4 atoms, 810 k-points, 405-point k-mesh for the optics, 65 bands, k·p interpolation between the k-points): 31 s on 4 vCPUs (AMD EPYC)."]}}